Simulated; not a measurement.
{"series": "Loss of Cl from InClₙ(NMe2)₃₋ₙ as a radical, in the gas", "what_changes": "the number of Cl ligands, n", "about": "These values are gathered from the members' own records, and the series may have further members that aren't given here. A pair of members is compared in the methods that have both. The methods disagree on it if two put it in opposite orders, each by more than any stated margin, and it's otherwise too close to tell if one is within that margin. Signs are counted likewise. A percentage is null where the mean size is within the margin. Agreement between methods doesn't show that they're right.", "quantities": [{"quantity": "the reaction's enthalpy at 298 K, in kJ/mol", "methods_and_checks": ["Single points, in Gaussian bases, on PBE0-D3(BJ) structures, with shared vibrational and spin–orbit terms. CCSD(T) is in a triple-zeta basis, with MP2's correction to quadruple zeta. A member may never have been made. The check that follows covers only the members that are marked as within it. On 36 measured main-group bond enthalpies (nearly all to H, halogens or alkyls, and none of them to Ga or In), ωB97M-V is off by a mean of 10 kJ/mol (3.1%), and passes the marks that were set beforehand."], "members": [{"member": "InCl(NMe2)2", "note": "In PBE0-D3(BJ), InCl(NMe2)2 keeps 1 stray imaginary mode, of up to 52i cm⁻¹, which pushing the atoms that way didn't remove. The DFT code warned of In(NMe2)2 in CCSD(T) (large singles), so that method's value is less sure.", "ωB97M-V": 399.3, "PBE0-D3(BJ)": 380.8, "r²SCAN-D4": 366.6, "ωB97M(2)": 395.6, "CCSD(T)": 386.2}, {"member": "InCl2(NMe2)", "ωB97M-V": 369.2, "PBE0-D3(BJ)": 356.4, "r²SCAN-D4": 353.8, "ωB97M(2)": 372.9, "CCSD(T)": 357.6}, {"member": "InCl3", "ωB97M-V": 361.9, "PBE0-D3(BJ)": 352.0, "r²SCAN-D4": 352.8, "ωB97M(2)": 360.0, "CCSD(T)": 353.5}], "agreement": {"margin": 4.0, "all methods": {"on_each_member's_sign": {"agree": 3, "disagree": 0}, "on_each_pair's_order": {"agree": 2, "disagree": 0, "too_close_to_tell": 1}}, "PBE0-D3(BJ) against ωB97M-V": {"on_each_member's_sign": {"agree": 3, "disagree": 0}, "on_each_pair's_order": {"agree": 3, "disagree": 0}, "mean_difference": -13.7, "mean_absolute_difference_as_percent_of_the_mean_size": 3.6, "mean_absolute_difference_in_changes_between_members_as_percent_of_their_mean_size": 23.0}, "r²SCAN-D4 against ωB97M-V": {"on_each_member's_sign": {"agree": 3, "disagree": 0}, "on_each_pair's_order": {"agree": 2, "disagree": 0, "too_close_to_tell": 1}, "mean_difference": -19.1, "mean_absolute_difference_as_percent_of_the_mean_size": 5.1, "mean_absolute_difference_in_changes_between_members_as_percent_of_their_mean_size": 63.1}, "ωB97M(2) against ωB97M-V": {"on_each_member's_sign": {"agree": 3, "disagree": 0}, "on_each_pair's_order": {"agree": 3, "disagree": 0}, "mean_difference": -0.633, "mean_absolute_difference_as_percent_of_the_mean_size": 0.8, "mean_absolute_difference_in_changes_between_members_as_percent_of_their_mean_size": 19.8}, "CCSD(T) against ωB97M-V": {"on_each_member's_sign": {"agree": 3, "disagree": 0}, "on_each_pair's_order": {"agree": 3, "disagree": 0}, "mean_difference": -11.0, "mean_absolute_difference_as_percent_of_the_mean_size": 2.9, "mean_absolute_difference_in_changes_between_members_as_percent_of_their_mean_size": 12.6}}}, {"quantity": "the length of the bond that breaks, in Å", "methods_and_checks": ["Relaxed in PBE0-D3(BJ), in the DFT code. On 33 measured gas-phase bond lengths, PBE0-D3(BJ) is off by a mean of 0.009 Å (0.5%), and passes the marks that were set beforehand."], "members": [{"member": "InCl(NMe2)2", "PBE0-D3(BJ)": 2.338}, {"member": "InCl2(NMe2)", "PBE0-D3(BJ)": 2.31}, {"member": "InCl3", "PBE0-D3(BJ)": 2.295}]}]}